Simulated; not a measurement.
{"formula": "CaHgCl2", "space_group": "R-3m", "property": "relaxed structure and formation energy", "method": {"name": "r²SCAN+rVV10", "program": "our DFT code", "known_error": "On layered crystals in our tests, it missed measured formation enthalpies by 0.08 eV per atom and volumes by 1.9% on average. Its competing phases and elements may have used any of our builds. Put on one zero, their energies agreed within 0.13 meV per atom in nine of ten, but about one magnetic run in fifty ended in another state."}, "notes": ["The values with spin–orbit coupling rest on a further run, with no atom moved. All the others leave it out. In our tests on six compounds, our DFT code and VASP differed by 0.01 eV per atom on average in the coupling's effect on the formation energy.", "The hull is built from a list of measured and predicted phases of these elements, in the same method. Most of those were relaxed by a learned potential and then loosely by DFT, which in a few left the potential's cell as it was.", "The formation energy is relative to fcc Ca, solid Hg and Cl₂ molecules.", "Our list of phases has no other structure of this formula, so none was compared.", "The gap of a halide in r²SCAN+rVV10 is typically 25 to 35% too narrow, by our tests.", "With spin–orbit coupling a gap in r²SCAN+rVV10 is usually too narrow, so it needn't be nearer the real one than the gap without."], "values": {"formation_energy_eV_per_atom": -1.988, "energy_above_hull_meV_per_atom": 118, "cohesive_energy_eV_per_atom": 3.38, "band_gap_eV": 3.28, "gap_is_direct": false, "least_direct_gap_eV": 3.57, "density_g_per_cm3": 4.2, "volume_Å3_per_atom": 30.82, "magnetic_order": "none", "formation_energy_with_spin_orbit_eV_per_atom": -1.965, "band_gap_with_spin_orbit_eV": 3.17, "least_direct_gap_with_spin_orbit_eV": 3.45, "dimensions_of_bonding": 2, "is_polar": false, "nearest_neighbours_Å": {"Ca–Cl": 2.72, "Hg–Cl": 3.78}, "neighbours": {"Ca": "6 Cl at 2.72 Å [CaCl₆ octahedron, angles 85 to 95°]", "Hg": "6 Cl at 3.78 Å", "Cl": "3 Ca at 2.72 Å and 3 Hg at 3.78 Å"}, "lowest_mixture_of_other_formulas": [{"formula": "CaCl2", "space_group": "Pbca", "share_of_atoms": 0.75, "formation_energy_eV_per_atom": -2.808, "structure_is_by_analogy": true}, {"formula": "Hg", "share_of_atoms": 0.25}], "energy_above_that_mixture_meV_per_atom": 118}, "structure": {"cell": {"a": 4.012, "c": 26.536}, "sites": [["Ca", "3a", 0, 0, 0], ["Hg", "3b", 0, 0, 0.5], ["Cl", "6c", 0, 0, 0.2793]], "relaxed_in": "r²SCAN+rVV10", "before_relaxation": {"source": "a calculated one from the Alexandria database", "space_group": "C2/m", "cell": {"a": 7.111, "b": 4.106, "c": 10.275, "beta": 102.52}, "sites": [["Ca", "2a", 0, 0, 0], ["Hg", "2d", 0, 0.5, 0.5], ["Cl", "4i", 0.2891, 0, 0.8589]]}}, "notes_on_the_results": {"notes": ["DFT reaches this structure both by itself and after a learned potential has taken the relaxation's first steps. No distortion of lower symmetry was looked for, except any that an order of spins or orbitals brings, so the crystal may be unstable against one.", "The crystal's relaxation began in space group C2/m with 4 atoms in the primitive cell, and ended within 0.03 Å of the higher symmetry of space group R-3m.", "Through its 6 Cl, Ca shares edges with 6 Ca and 6 Hg, and corners with 6 Hg. Through its 6 Cl, Hg shares edges with 6 Ca and 6 Hg, and corners with 6 Ca.", "The strongest bonds, judged by their lengths, form layers and single Hg atoms, and the shortest contact between those is Hg–Cl at 3.78 Å.", "The CaCl₂ in the mixture lies 10 meV per atom below a measured form, which is in space group Pnnm (COD 1011280).", "No moments survive from a start with parallel spins.", "The band gap is indirect, from a point near k = (0.33, 0.33, 0) to the zone-boundary point k = (0, 0.5, 1). The least direct gap lies at the zone-boundary point k = (0, 0.5, 1). Here k is in the reciprocal axes of the conventional cell."]}, "run_times": {"relaxation_and_ground_state": ["The learned potential PET-MAD, first guess at the structure, which DFT may not use (4 atoms): 17 s on 4 vCPUs (Intel Xeon).", "Our DFT code, r²SCAN+rVV10 single point, 3 runs (4 atoms): from 6 s (50 k-points) to 10 s (72 k-points, spin-polarised) on 4 vCPUs (Intel Xeon), summing to 26 s.", "Our DFT code, r²SCAN+rVV10 relaxation, 4 runs (4 atoms): from 9 s (50 k-points, 2 steps) to 40 s (72 k-points, 7 steps) on 4 vCPUs (Intel Xeon), summing to 91 s.", "Our DFT code, r²SCAN+rVV10 relaxation (4 atoms, 288 k-points, 2 steps): 8 s on 16 vCPUs (Intel Xeon).", "Our DFT code, r²SCAN+rVV10 single point with band energies, 3 runs (4 atoms, 72 k-points): from 9 s (bands at 15 k-points) to 27 s (bands at 70 k-points) on 4 vCPUs (Intel Xeon), summing to 49 s.", "Our DFT code, r²SCAN+rVV10+SOC single point with band energies (4 atoms, 50 k-points, bands at 12 k-points): 10 s on 4 vCPUs (Intel Xeon).", "Our DFT code, r²SCAN+rVV10+SOC single point with band energies (4 atoms, 50 k-points, with a search for the band edges over many further k-points): 6 s on 16 vCPUs (Intel Xeon).", "Together these used 17 vCPU-minutes."]}}